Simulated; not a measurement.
{"formula": "C10H10O6", "space_group": "C2/c", "property": "electric field gradients and quadrupole couplings", "method": {"name": "r²SCAN+rVV10", "program": "dft", "known_error": "In our tests on 74 crystals, 83 quadrupole couplings of various elements lay typically 10% from the measured ones, and within 25% four times in five, though small ones can be far off."}, "notes": ["The gradients are for atoms at rest. Vzz is the tensor's principal value of largest size. A coupling is the size of eQVzz/h, for the isotope's tabulated quadrupole moment Q (Stone, IAEA, INDC(NDS)-0833, 2021). A site's number counts its element's sites in the structure's order.", "Our tests had no ²H. Where water or a CH₃, NH₃ or NH₄ group turns, a measured coupling is an average, and can be far smaller.", "The remaining notes are on the crystal's structure and ground state.", "In a crystal of molecules, the gap in r²SCAN+rVV10 was typically 35 to 45% narrower than by G₀W₀ in our tests."], "caution": "Some of these results are doubtful; see the notes after them.", "values": {"sites": {"C1": {"Vzz_1e21_V_per_m2": 5.22, "asymmetry": 0.12}, "C2": {"Vzz_1e21_V_per_m2": -3.19, "asymmetry": 0.29}, "C3": {"Vzz_1e21_V_per_m2": 2.48, "asymmetry": 0.29}, "C4": {"Vzz_1e21_V_per_m2": 1.55, "asymmetry": 0.79}, "C5": {"Vzz_1e21_V_per_m2": 3.29, "asymmetry": 0.9}, "H1": {"Vzz_1e21_V_per_m2": 2.78, "asymmetry": 0.1, "isotope": "2H", "quadrupole_coupling_size_MHz": 0.192, "highest_NQR_line_MHz": 0.149}, "H2": {"Vzz_1e21_V_per_m2": 2.73, "asymmetry": 0.09, "isotope": "2H", "quadrupole_coupling_size_MHz": 0.189, "highest_NQR_line_MHz": 0.146}, "H3": {"Vzz_1e21_V_per_m2": 2.61, "asymmetry": 0.09, "isotope": "2H", "quadrupole_coupling_size_MHz": 0.18, "highest_NQR_line_MHz": 0.139}, "H4": {"Vzz_1e21_V_per_m2": 2.82, "asymmetry": 0.07, "isotope": "2H", "quadrupole_coupling_size_MHz": 0.195, "highest_NQR_line_MHz": 0.149}, "H5": {"Vzz_1e21_V_per_m2": 3.28, "asymmetry": 0.12, "isotope": "2H", "quadrupole_coupling_size_MHz": 0.226, "highest_NQR_line_MHz": 0.177}, "O1": {"Vzz_1e21_V_per_m2": 17.0, "asymmetry": 0.74, "Vzz_axis": "along b", "isotope": "17O", "quadrupole_coupling_size_MHz": 10.6, "highest_NQR_line_MHz": 2.91}, "O2": {"Vzz_1e21_V_per_m2": -14.8, "asymmetry": 0.09, "Vzz_axis": "at 90° to its shortest bond (to C)", "isotope": "17O", "quadrupole_coupling_size_MHz": 9.15, "highest_NQR_line_MHz": 2.74}, "O3": {"Vzz_1e21_V_per_m2": 13.1, "asymmetry": 0.34, "Vzz_axis": "along b", "isotope": "17O", "quadrupole_coupling_size_MHz": 8.09, "highest_NQR_line_MHz": 2.38}}}, "structure": {"cell": {"a": 11.748, "b": 10.357, "c": 7.396, "beta": 90.66}, "sites": [["C", "8f", 0.0236, 0.1464, 0.03], ["C", "8f", 0.0409, 0.3765, 0.0401], ["C", "8f", 0.0632, 0.3917, 0.548], ["C", "8f", 0.1053, 0.4858, 0.089], ["C", "8f", 0.2173, 0.4811, 0.1857], ["H", "8f", -0.017, 0.1429, 0.617], ["H", "8f", 0.0755, 0.0671, 0.0798], ["H", "8f", 0.0608, 0.1446, 0.4099], ["H", "8f", 0.115, 0.3096, 0.5867], ["H", "8f", 0.2122, 0.2956, 0.1898], ["O", "8f", 0.0846, 0.2596, 0.0846], ["O", "8f", 0.2318, 0.0793, 0.2726], ["O", "8f", 0.2378, 0.1332, 0.7716]], "relaxed_in": "r²SCAN+rVV10", "starting_structure": "a measured one from the Crystallography Open Database"}, "ground_state": {"method": "r²SCAN+rVV10", "program": "dft", "energy_above_hull_meV_per_atom": 218, "magnetic_order": "none"}, "notes_on_the_results": {"notes": ["By Löwdin's projections, O1's p orbital along the axis of Vzz holds 1.26 electrons, and the two across it 1.72 each on average; O2's p orbital along the axis of Vzz holds 1.82 electrons, and the two across it 1.48 each on average; O3's p orbital along the axis of Vzz holds 1.35 electrons, and the two across it 1.74 each on average. These counts move charge from anions to cations, so they compare only between sites with like neighbours, and to about 0.03 electron. In our tests such counts followed large changes of a gradient, but not always those of about 10%.", "Where the asymmetry is near 1, Vzz's sign and axis say little.", "The remaining notes are on the crystal's structure and ground state.", "Its volume ends 6% smaller than in the measured structure from which it began. The calculation leaves out thermal and zero-point expansion."]}, "run_times": {"this_property": ["r²SCAN+rVV10 single point with electric field gradients (52 atoms, 96 k-points): 20 s on 16 vCPUs (Intel Xeon).", "r²SCAN+rVV10 single point (52 atoms, 96 k-points): 40 s on 16 vCPUs (Intel Xeon).", "Together these used 16 vCPU-minutes."]}}